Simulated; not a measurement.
{"formula": "Ge(SeO3)2", "space_group": "Pa-3", "property": "point defect", "of": {"defect": "Al on Ge's site"}, "method": {"name": "DD-RSH-CAM supercell at one k-point, with the atoms held where r²SCAN left them after a search in PBEsol, and corrected for its size", "program": "VASP 6.6.1, with our DFT code for the band gap and the permittivities, and pydefect 0.10.1 for the correction", "known_error": "Four deep acceptors' levels were 0.4 to 1.2 eV deeper than measured."}, "notes": ["VASP then ran DD-RSH-CAM on four of the defect's structures and on the perfect cell, with the atoms held. Those are the states that were stable in r²SCAN or might become so, and the hybrid hasn't tested any other charge. The valence-band top is the perfect cell's highest level, moved by r²SCAN's step from its k-point to the true top, and the gap of 6.9 eV is DD-RSH-CAM's by our DFT code. DD-RSH-CAM's share of exact exchange falls from 100% at short range to 28% at long range, which is the inverse of the crystal's electronic permittivity, and is half way between at 0.3 Å.", "This Al has no valence electron left to give once the defect's charge is −1, so at +1 the further holes are on the host's atoms. Only the nearest neighbours are listed, so longer bonds may be left out.", "The remaining notes are on the crystal's structure and ground state.", "The gap in r²SCAN is typically 20 to 30% too narrow, by our tests."], "caution": "Some of these results are doubtful; see the notes after them.", "structure": {"cell": {"a": 7.799}, "sites": [["Ge", "4a", 0, 0, 0], ["Se", "8c", 0.3297, 0.3297, 0.3297], ["O", "24d", 0.0279, 0.7384, 0.4699]], "relaxed_in": "r²SCAN", "starting_structure": "a calculated one from the Materials Project"}, "values": {"host_band_gap_eV": 6.95, "stable_charges": [1, 0, -1], "transition_levels": [{"charges": "+1/0", "above_valence_band_eV": 1.44, "below_conduction_band_eV": 5.51}, {"charges": "0/-1", "above_valence_band_eV": 1.74, "below_conduction_band_eV": 5.21}]}, "ground_state": {"method": "r²SCAN", "program": "our DFT code", "energy_above_hull_meV_per_atom": 5, "magnetic_order": "none"}, "notes_on_the_results": {"notes": ["Charges from +3 to −1 were calculated, in a supercell of 72 atoms whose images lie 11.0 Å apart. There, at one mean-value k-point, away from Γ, VASP relaxed 17 defect structures with PBEsol, and then, with r²SCAN, the best at each charge that the defect held. A relaxation stops, often at its first step in the second functional, once it is predicted to gain under 4 meV more in the first or 8 meV in the second, and that gain is counted. One that runs out of steps may have up to 50 meV left. The size correction (after Kumagai and Oba) uses a static permittivity of 7.7.", "As the Fermi level rises through the gap, the defect's charge goes from +1 to 0, then −1. (+1/0) lies 1.44 eV above the valence-band top and 5.51 eV below the conduction-band bottom. (0/−1) lies 1.74 eV above the valence-band top and 5.21 eV below the conduction-band bottom.", "Counting from the valence-band top, the study from r²SCAN's energies, in HSE06's gap of 5.1 eV, has (+1/0) unsettled at 0.16 eV; (0/−1) at 1.31 eV. That puts (0/−1) 3.79 eV below HSE06's conduction-band bottom. That study's energy at a charge of 0 isn't plain r²SCAN's, whose self-interaction tends to spread a carrier. The trapped hole's energy is taken from its orbital, as calculated in the same structure without that carrier.", "At a charge of −1, it has 6 O at 1.88 Å, where Ge had 6 O at 1.89 Å. At a charge of 0, with one unpaired electron and 71% of the atoms' spin on one O, it has 6 O at 1.84 to 1.96 Å, where Ge had 6 O at 1.89 Å. At a charge of +1, it has 6 O at 1.79 to 2.10 Å, where Ge had 6 O at 1.89 Å, and one O atom has moved 1.2 Å off its site, and two O have formed a bond of 1.48 Å.", "At a charge of 0, DD-RSH-CAM leaves a force of 1.9 eV/Å, net of any in the perfect cell, on an atom, so that state might gain up to some tenths of an eV by relaxing. With self-interaction taken out, the study in r²SCAN traps a hole 1.31 eV from the valence-band top, at a charge of 0. Methods can differ by half an eV or more on such a carrier, even on one structure.", "In the study in r²SCAN, the last hole at a charge of +1 is bound hardly more deeply, if at all, than one that traps itself in the perfect crystal, which gains 0.43 eV with its self-interaction avoided. So it may belong or pass to the host, and that charge may not be stable. In our tests on nine oxides of Zn, Cd or main-group metals, DD-RSH-CAM's gap was always wider than the measured one, by 0.7 eV on average. So this gap may be too wide, and levels may lie nearer one edge or both than is given.", "The remaining notes are on the crystal's structure and ground state.", "The crystal lies 5 meV per atom above another structure of this formula, one from the Materials Project in space group P2_1/c."]}, "run_times": {"this_property": ["Our DFT code, r²SCAN DFPT permittivity and Born charges with their ground state (36 atoms, 3×3×3 k-mesh, further k-points of its own for the field's response): 17 s on 16 vCPUs (AMD EPYC).", "Our DFT code, RPA@r²SCAN dielectric matrix at one q-point with its ground state (36 atoms, 1 k-point, 1,979 empty bands, 150 eV screening cutoff): 52 s on 16 vCPUs (Intel Xeon).", "Our DFT code, DD-RSH-CAM single point (36 atoms, 3×3×3 k-mesh): 58 s on 16 vCPUs (AMD EPYC).", "Our DFT code, DD-RSH-CAM's screened stand-in single point with band energies (36 atoms, 3×3×3 k-mesh, bands at 1 k-point): 2.6 min on 16 vCPUs (Intel Xeon).", "Our DFT code, r²SCAN single point (36 atoms, 3×3×3 k-mesh): 11 s on 4 vCPUs (AMD EPYC).", "Our DFT code, HSE06 single point with band energies (36 atoms, 3×3×3 k-mesh, bands at 1 k-point): 56 s on 16 vCPUs (AMD EPYC).", "Our DFT code, r²SCAN single point with band energies (36 atoms, 54 k-points, bands at 4 k-points): 21 s on 4 vCPUs (AMD EPYC).", "Our DFT code, r²SCAN DFPT Γ-point phonons, permittivity and Born charges with their ground state (36 atoms, 3×3×3 k-mesh, further k-points of its own for the field's response): 76 s on 16 vCPUs (AMD EPYC).", "pydefect, finite-size charge corrections, 27 runs: 2 to 5 s each on 4 vCPUs, summing to 76 s.", "Its runs, timed or not, include those on the perfect crystal, and the semilocal search for the defect's structures."]}}